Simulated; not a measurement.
{"formula": "Y3PdAl3Si2", "space_group": "P-62m", "property": "Bader charges", "method": {"name": "r²SCAN, with Bader's analysis of the density", "program": "our DFT code", "known_error": "In our tests on over 100 crystals, our DFT code's and VASP's mean charges of an element differed by 0.01 e in the median, and by about 0.3 e at most, in perchlorates, where our DFT code's match a calculation with all the electrons."}, "notes": ["A Bader charge is not an oxidation state: in a salt it's usually smaller, and in an alloy it also counts how the atoms share the space.", "Our own script averages the atoms' charges, and gives any maximum of the density on a bond between two like atoms of a non-metal or metalloid to those atoms.", "Electrons between the atoms, as in an electride, count as an atom's unless the density has a maximum there."], "structure": {"cell": {"a": 6.884, "c": 4.252}, "sites": [["Y", "3f", 0.4174, 0, 0], ["Pd", "1a", 0, 0, 0], ["Al", "3g", 0.7632, 0, 0.5], ["Si", "2d", "1/3", "2/3", 0.5]], "relaxed_in": "r²SCAN", "starting_structure": "a calculated one from the Open Quantum Materials Database"}, "values": {"mean_charges_e": {"Y": 1.56, "Pd": -2.84, "Al": 0.96, "Si": -2.37}, "mean_basin_volumes_Å3": {"Y": 15.6, "Pd": 30.1, "Al": 12.7, "Si": 29.8}}, "ground_state": {"method": "r²SCAN", "program": "our DFT code", "energy_above_hull_meV_per_atom": 0, "magnetic_order": "none"}, "run_times": {"this_property": ["Our DFT code, r²SCAN single point with Bader charges (9 atoms, 588 k-points): 28 s on 4 vCPUs (AMD EPYC)."]}}